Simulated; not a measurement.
{"formula": "ZrTe5", "space_group": "Cm", "property": "band gap", "method": {"name": "HSE06, without phonons or spin–orbit coupling, but for the values that name the coupling", "program": "dft"}, "notes": ["HSE06's band edges were sought on its k-mesh, at points where the ground state's bands lie at or near their edges, and where its own levels pointed to a narrower gap. So a place that symmetry doesn't fix is usually taken from those bands, and is only rough.", "The change that spin–orbit coupling makes to the gap is from HSE06 made self-consistent with it.", "The gap with the coupling is the one to compare with measurement.", "In our tests on 16 gaps under 4 eV, HSE06 with the coupling was 0.2 eV narrower than measured on average, and it can be 1 eV narrower in an ionic crystal.", "Coordinates of k are in the reciprocal axes of the conventional cell."], "structure": {"cell": {"a": 13.897, "b": 3.998, "c": 8.904, "beta": 127.44}, "sites": [["Zr", "2a", 0, 0, 0], ["Te", "2a", 0.0572, 0, 0.7295], ["Te", "2a", 0.3664, 0, 0.681], ["Te", "2a", 0.5167, 0, 0.2618], ["Te", "2a", 0.6951, 0, 0.191], ["Te", "2a", 0.7523, 0, 0.9094]], "relaxed_in": "r²SCAN+rVV10", "starting_structure": "a calculated one from the Alexandria database"}, "values": {"band_gap_eV": 0.59, "gap_type": "indirect", "valence_top_at": "near k = (0.01, 0.08, 0.34)", "conduction_bottom_at": "zone-boundary point k = (1, 0, 0)", "least_direct_gap_eV": 0.91, "least_direct_gap_at": "zone-boundary point k = (1, 0, −0.5)", "band_gap_with_spin_orbit_eV": 0.3, "least_direct_gap_with_spin_orbit_eV": 0.52}, "measured": ["Measured on ZrTe5 (orthorhombic Cmcm): band gap 0.01 eV (single crystal, 2 K, magneto-optical transmission).", "Measured on ZrTe5 (phase not stated): band gap 0.01 eV (single crystal, 3e+16 carriers per cm³, low-carrier sample A, magneto-optical transmission).", "Measured on ZrTe5 (phase not stated): band gap 0.01 eV (single crystal, 3e+16 carriers per cm³, approximate, self-flux grown, resistivity peak at 80 K, magneto-optical transmission).", "Measured on ZrTe5 (Cmcm): band gap 0.01 eV (single crystal, approximate, chemical vapour transport grown, resistivity peak at 145 K).", "Measured on ZrTe5 (Cmcm): optical gap 0.03 eV (single crystal, 3e+16 carriers per cm³, low-carrier sample A, absorption onset well above the 6 meV band gap, optical conductivity).", "Measured on ZrTe5 (Cmcm): optical gap 0.07 eV (single crystal, sample B, sample-dependent absorption onset, optical conductivity)."], "ground_state": {"method": "r²SCAN+rVV10", "program": "dft", "energy_above_hull_meV_per_atom": 41, "band_gap_eV": 0.4, "band_gap_with_spin_orbit_eV": 0.16, "magnetic_order": "none"}, "notes_on_the_results": {"notes": ["The remaining notes are on the crystal's structure and ground state.", "The crystal lies 41 meV per atom above another structure of this formula, one from the Materials Project in space group Cmcm."], "on_the_method": {"known_error": "In our tests on 27 semiconductors to which it gave under 1 eV, HSE06 missed the measured gap by 0.2 eV on average."}}, "run_times": {"this_property": ["HSE06 single point with band energies, 2 runs (6 atoms): 21 s (24 k-points, bands at 4 k-points) and 36 s (81 k-points, bands at 7 k-points) on 16 vCPUs (AMD EPYC).", "HSE06+SOC single point with band energies (6 atoms, 24 k-points, bands at 4 k-points): 2.1 min on 16 vCPUs (AMD EPYC).", "Together these used 49 vCPU-minutes."]}}